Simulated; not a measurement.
{"formula": "CrCmTeO6", "space_group": "P-31c", "property": "band gap", "method": {"name": "HSE06, without phonons or spin–orbit coupling, but for the values that name the coupling", "program": "dft", "known_error": "We have no test on such magnets, and in our tests on four magnetic dioxides of actinides HSE06 missed the measured gap by 0.3 eV on average."}, "notes": ["The least direct gap is taken within one spin.", "HSE06's band edges were sought on its k-mesh, at points where the ground state's bands lie at or near their edges, and where its own levels pointed to a narrower gap. So a place that symmetry doesn't fix is usually taken from those bands, and is only rough.", "Excitations within a partly filled d shell can absorb light far below this gap.", "That is with the moments along c, and is only an estimate, since a magnet's band edges may be other states in the two methods.", "Coordinates of k are in the reciprocal axes of the conventional cell.", "The remaining notes are on the crystal's structure and ground state.", "Nearly all the compounds of Cm from which the hull is built are copies of like elements' compounds, so a missing competing phase is likelier than usual.", "r²SCAN+U can choose the wrong magnetic order, or give one to a crystal that really has none."], "caution": "The crystal's structure or ground state is in some doubt; see the notes after the results.", "values": {"band_gap_eV": 4.06, "gap_type": "between opposite spins", "valence_top_at": "near k = (0.52, −0.26, 0.28)", "conduction_bottom_at": "Γ", "least_direct_gap_eV": 4.63, "least_direct_gap_at": "Γ", "band_gap_with_spin_orbit_eV": 3.96, "sizes_of_the_largest_moments_within_atomic_spheres_μB": {"Cm": 6.49, "Cr": 2.45}}, "structure": {"cell": {"a": 5.157, "c": 10.093}, "sites": [["Cr", "2c", "1/3", "2/3", 0.25], ["Cm", "2b", 0, 0, 0], ["Te", "2d", "2/3", "1/3", 0.25], ["O", "12i", 0.0089, 0.3717, 0.6434]], "relaxed_in": "r²SCAN+U (U = 1 eV on Cr)", "starting_structure": "a guess, made by putting other elements into another crystal's structure, with its cell estimated from like compounds, by learned potentials and a fit to DFT's volumes"}, "ground_state": {"method": "r²SCAN+U", "program": "dft", "energy_above_hull_meV_per_atom": 0, "band_gap_eV": 2.78, "band_gap_with_spin_orbit_eV": 2.68, "magnetic_order": "ferrimagnetic", "kind_of_order_is_decided_in_this_method": false}, "notes_on_the_results": {"notes": ["The valence top is in the minority spin, and the conduction bottom in the other.", "The gap with spin–orbit coupling is HSE06's, less the 0.10 eV that the coupling takes from the gap in r²SCAN+U on this structure.", "The remaining notes are on the crystal's structure and ground state.", "The magnetic order is undecided, since the lowest states are too close to rank with confidence.", "The gap depends on the order: in r²SCAN+U and on the same k-points, another state, with opposed spins and no net moment, has a gap that is 0.13 eV wider."]}, "run_times": {"this_property": ["HSE06 single point with band energies (18 atoms, 32 k-points, bands at 1 k-point, spin-polarised): 1.8 min on 16 vCPUs (Intel Xeon)."]}}